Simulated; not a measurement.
{"formula": "Zr8Co2Pt", "space_group": "C2/m", "property": "relaxed structure and formation energy", "method": {"name": "r²SCAN", "program": "dft", "known_error": "On alloys and other crystals with few anions or none in our tests, it missed measured formation enthalpies by 0.05 eV per atom and volumes by 1.5% on average. Its competing phases and elements may have used any of our builds. Put on one zero, their energies agreed within 0.13 meV per atom in nine of ten, but about one magnetic run in fifty ended in another state."}, "notes": ["A learned potential took the relaxation's first steps, and DFT finished it. No distortion of lower symmetry was looked for, except any that an order of spins or orbitals brings, so the crystal may be unstable against one.", "The values with spin–orbit coupling rest on a further run, with no atom moved. All the others leave it out.", "The hull is built from a list of measured and predicted phases of these elements, in the same method. Most of those were relaxed by a learned potential and then loosely by DFT, which in a few left the potential's cell as it was.", "In our tests the cohesive energies of 22 transition metals missed by 0.4 eV per atom on average, and a compound carries its elements' errors in proportion.", "The states at the Fermi level are averaged over about 0.1 eV.", "A label such as Zr1 counts that element's sites, in the structure's order.", "The formation energy is relative to ω-Zr (lower in r²SCAN than its usual form), ferromagnetic fcc Co (lower in r²SCAN than its usual form) and fcc Pt.", "Our list of phases has no other structure of this formula, so none was compared.", "r²SCAN puts the magnetic metals Cr, Fe and Co too low in energy beside many of their compounds, so one that has been made can seem unstable, most of all where that element is among its competing phases. In our tests, the formation energies of CoSb, Co₂P, Zr₂Co, HfCo₂, FeGe, FeSi and Cr₃Si lay about 0.1 to 0.2 eV per atom above measured ones, but those of Pt's alloys with Cr or Fe (CrPt₃, FePt, FePt₃ and Fe₃Pt) lay about as far below."], "structure": {"cell": {"a": 16.799, "b": 4.637, "c": 6.042, "beta": 110.3}, "sites": [["Zr", "4i", 0.0936, 0, 0.4816], ["Zr", "4i", 0.1788, 0, 0.0145], ["Zr", "4i", 0.2983, 0, 0.6491], ["Zr", "4i", 0.4688, 0, 0.2281], ["Co", "4i", 0.3319, 0, 0.2619], ["Pt", "2a", 0, 0, 0]], "relaxed_in": "r²SCAN", "before_relaxation": {"source": "a calculated one from the Alexandria database", "space_group": "C2/m", "cell": {"a": 16.832, "b": 4.657, "c": 6.057, "beta": 109.91}, "sites": [["Zr", "4i", 0.0937, 0, 0.4826], ["Zr", "4i", 0.1781, 0, 0.0146], ["Zr", "4i", 0.2969, 0, 0.6495], ["Zr", "4i", 0.4707, 0, 0.2295], ["Co", "4i", 0.3316, 0, 0.2607], ["Pt", "2a", 0, 0, 0]]}}, "values": {"formation_energy_eV_per_atom": -0.259, "energy_above_hull_meV_per_atom": 86, "cohesive_energy_eV_per_atom": 5.77, "band_gap_eV": 0.0, "states_at_fermi_level_per_eV_per_atom": 0.8, "unenhanced_sommerfeld_coefficient_mJ_per_K2_per_mol_of_atoms": 1.89, "density_g_per_cm3": 7.85, "volume_Å3_per_atom": 20.06, "magnetic_order": "none", "formation_energy_with_spin_orbit_eV_per_atom": -0.259, "band_gap_with_spin_orbit_eV": 0.0, "states_at_fermi_level_with_spin_orbit_per_eV_per_atom": 0.8, "dimensions_of_bonding": 3, "is_polar": false, "nearest_neighbours_Å": {"Zr–Co": 2.38, "Zr–Pt": 2.79}, "neighbours": {"Zr1": "1 Pt at 2.79 Å, 2 Co at 2.83 Å and 10 Zr at 3.04 to 3.58 Å", "Zr2": "3 Co (1 at 2.49 and 2 at 2.83 Å), 1 Pt at 2.97 Å and 10 Zr at 3.02 to 3.66 Å", "Zr3": "1 Co at 2.59 Å and 11 Zr at 3.02 to 3.72 Å [3 more Co at 3.36 to 3.55 Å]", "Zr4": "1 Co at 2.38 Å, 2 Pt at 2.84 Å and 10 Zr at 3.08 to 3.72 Å [1 more Co at 3.68 Å]", "Co": "7 Zr at 2.38 to 2.83 Å", "Pt": "8 Zr (2 at 2.79, 4 at 2.84 and 2 at 2.97 Å) [cube]"}, "lowest_mixture_of_other_formulas": [{"formula": "ZrCo", "space_group": "Pm-3m", "share_of_atoms": 0.364, "formation_energy_eV_per_atom": -0.318, "structure_is_from": "the Materials Project"}, {"formula": "Zr3Pt", "space_group": "I-42m", "share_of_atoms": 0.364, "formation_energy_eV_per_atom": -0.63, "structure_is_from": "our own calculations"}, {"formula": "Zr", "share_of_atoms": 0.273}], "energy_above_that_mixture_meV_per_atom": 86}, "notes_on_the_results": {"notes": ["No lower state came from starting with parallel or opposed spins."]}, "run_times": {"relaxation_and_ground_state": ["The learned potential PET-OMat, first guess at the structure, which DFT may not use (11 atoms): 11 s on 4 vCPUs (Intel Xeon).", "r²SCAN single point, 4 runs (11 atoms): from 29 s (200 k-points, light settings) to 52 s (48 k-points, spin-polarised) on 4 vCPUs (Intel Xeon), summing to 2.5 min.", "r²SCAN single point, 9 runs: from 8 s (11 atoms, 384 k-points) to 40 s (11 atoms, 200 k-points, spin-polarised, light settings) on 16 vCPUs (AMD EPYC), summing to 3.8 min.", "r²SCAN relaxation (11 atoms, 200 k-points, 9 steps): 19 s on 16 vCPUs (AMD EPYC).", "r²SCAN single point with band energies (11 atoms, 200 k-points, bands at 338 k-points): 13 s on 16 vCPUs (AMD EPYC).", "r²SCAN single point with density of states (11 atoms, 100 k-points, 800-point k-mesh for the density of states): 11 s on 16 vCPUs (AMD EPYC).", "r²SCAN+SOC single point with density of states (11 atoms, 100 k-points, 800-point k-mesh for the density of states): 45 s on 16 vCPUs (AMD EPYC).", "Together these used 95 vCPU-minutes."]}}